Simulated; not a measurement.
{"formula": "KLuP2O7", "space_group": "P2_1/c", "property": "electric field gradients and quadrupole couplings", "method": {"name": "r²SCAN", "program": "dft", "known_error": "In our tests on 74 crystals, 83 quadrupole couplings of various elements lay typically 10% from the measured ones, and within 25% four times in five, though small ones can be far off."}, "notes": ["The gradients are for atoms at rest. Vzz is the tensor's principal value of largest size. A coupling is the size of eQVzz/h, for the isotope's tabulated quadrupole moment Q (Stone, IAEA, INDC(NDS)-0833, 2021). A site's number counts its element's sites in the structure's order.", "Spin–orbit coupling is left out, which can move the gradients at and beside Lu. In our tests it moved some heavy elements' by next to nothing, and Bi's in Bi₂Se₃ by over half.", "The remaining notes are on the crystal's structure and ground state.", "The gap in r²SCAN is typically 20 to 30% too narrow, by our tests."], "structure": {"cell": {"a": 7.559, "b": 10.808, "c": 8.566, "beta": 107.11}, "sites": [["K", "4e", 0.1727, 0.179, 0.0682], ["Lu", "4e", 0.2329, 0.5961, 0.2538], ["P", "4e", 0.1298, 0.6022, 0.815], ["P", "4e", 0.4441, 0.6428, 0.6934], ["O", "4e", 0.0116, -0.0004, 0.2122], ["O", "4e", 0.0708, 0.7294, 0.7404], ["O", "4e", 0.1337, 0.5965, 0.9913], ["O", "4e", 0.3384, 0.5764, 0.8104], ["O", "4e", 0.3306, 0.6141, 0.52], ["O", "4e", 0.3653, 0.0841, 0.7601], ["O", "4e", 0.4584, 0.7205, 0.2371]], "relaxed_in": "r²SCAN", "starting_structure": "a calculated one from the Materials Project"}, "values": {"sites": {"K": {"Vzz_1e21_V_per_m2": -1.35, "asymmetry": 0.74, "Vzz_axis": "at 79° to its shortest bond (to O)", "isotope": "39K", "quadrupole_coupling_size_MHz": 1.96, "highest_NQR_line_MHz": 1.07}, "Lu": {"Vzz_1e21_V_per_m2": 9.04, "asymmetry": 0.64, "isotope": "175Lu", "quadrupole_coupling_size_MHz": 763, "highest_NQR_line_MHz": 156}, "P1": {"Vzz_1e21_V_per_m2": 5.13, "asymmetry": 0.11}, "P2": {"Vzz_1e21_V_per_m2": 5.56, "asymmetry": 0.08}, "O1": {"Vzz_1e21_V_per_m2": 8.45, "asymmetry": 0.1, "isotope": "17O", "quadrupole_coupling_size_MHz": 5.23, "highest_NQR_line_MHz": 1.57}, "O2": {"Vzz_1e21_V_per_m2": 8.42, "asymmetry": 0.21, "isotope": "17O", "quadrupole_coupling_size_MHz": 5.21, "highest_NQR_line_MHz": 1.55}, "O3": {"Vzz_1e21_V_per_m2": 8.79, "asymmetry": 0.22, "isotope": "17O", "quadrupole_coupling_size_MHz": 5.44, "highest_NQR_line_MHz": 1.62}, "O4": {"Vzz_1e21_V_per_m2": 12.8, "asymmetry": 0.53, "isotope": "17O", "quadrupole_coupling_size_MHz": 7.94, "highest_NQR_line_MHz": 2.27}, "O5": {"Vzz_1e21_V_per_m2": 8.84, "asymmetry": 0.06, "isotope": "17O", "quadrupole_coupling_size_MHz": 5.47, "highest_NQR_line_MHz": 1.64}, "O6": {"Vzz_1e21_V_per_m2": 8.45, "asymmetry": 0.18, "isotope": "17O", "quadrupole_coupling_size_MHz": 5.23, "highest_NQR_line_MHz": 1.56}, "O7": {"Vzz_1e21_V_per_m2": 8.71, "asymmetry": 0.2, "isotope": "17O", "quadrupole_coupling_size_MHz": 5.39, "highest_NQR_line_MHz": 1.6}}}, "ground_state": {"method": "r²SCAN", "program": "dft", "energy_above_hull_meV_per_atom": 0, "magnetic_order": "none"}, "run_times": {"this_property": ["r²SCAN single point with electric field gradients (44 atoms, 60 k-points): 25 s on 16 vCPUs (AMD EPYC)."]}}